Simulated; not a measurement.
{"formula": "Rb2PaI2Br4", "space_group": "I4/mmm", "property": "electric field gradients and quadrupole couplings", "method": {"name": "r²SCAN+rVV10", "program": "dft", "known_error": "In our tests on 74 crystals, none a known magnet or with a U, 83 quadrupole couplings lay typically 10% from the measured ones, but small ones can be far off, and in four salts with nearly degenerate d orbitals Fe's Mössbauer splittings were mostly 1.6 to 3 times too large."}, "notes": ["The gradients are for atoms at rest. Vzz is the tensor's principal value of largest size. A coupling is the size of eQVzz/h, for the isotope's tabulated quadrupole moment Q (Stone, IAEA, INDC(NDS)-0833, 2021).", "Spin–orbit coupling is left out, which can move the gradients at and beside Pa and I. In our tests it moved some heavy elements' by next to nothing, and Bi's in Bi₂Se₃ by over half.", "The gradients are those of the magnetic state, whose order, uneven filling of the orbitals or slight distortion can give a site a gradient or an asymmetry that the structure's symmetry forbids. Where it makes a site's atoms differ, the largest is given. An NQR line leaves out the hyperfine field of that order, which would split it.", "The remaining notes are on the crystal's structure and ground state.", "Few compounds of Pa have been made, so a missing competing phase is likelier than usual.", "A partly filled 5f shell has several states in r²SCAN, and a calculation can end in one that is up to 0.1 eV per atom above the lowest, with another gap and another ranking of the magnetic orders.", "r²SCAN puts the filled 5f levels of protactinium too high and the empty ones too low, so the real gap may be much wider than r²SCAN's, as it was by 1.5 to 2 eV in our tests of three dioxides.", "With spin–orbit coupling a gap in r²SCAN+rVV10 is usually too narrow, so it needn't be nearer the real one than the gap without.", "r²SCAN+rVV10 can choose the wrong magnetic order, or give one to a crystal that really has none."], "caution": "Some of these results are doubtful; see the notes after them.", "structure": {"cell": {"a": 7.773, "c": 11.677}, "sites": [["Rb", "4d", 0, 0.5, 0.25], ["Pa", "2a", 0, 0, 0], ["I", "4e", 0, 0, 0.2605], ["Br", "8h", 0.2525, 0.2525, 0]], "relaxed_in": "r²SCAN+rVV10", "starting_structure": "a calculated one from the Alexandria database"}, "values": {"sites": {"Rb": {"Vzz_1e21_V_per_m2": 0.84, "asymmetry": 0.0, "isotope": "87Rb", "quadrupole_coupling_size_MHz": 2.71, "highest_NQR_line_MHz": 1.36}, "Pa": {"Vzz_1e21_V_per_m2": null}, "I": {"Vzz_1e21_V_per_m2": 5.28, "asymmetry": 0.0, "isotope": "127I", "quadrupole_coupling_size_MHz": 87.9, "highest_NQR_line_MHz": 26.4}, "Br": {"Vzz_1e21_V_per_m2": 2.32, "asymmetry": 0.88, "Vzz_axis": "at right angles to c (towards a neighbouring Pa)", "isotope": "79Br", "quadrupole_coupling_size_MHz": 17.3, "highest_NQR_line_MHz": 9.7}}}, "ground_state": {"method": "r²SCAN+rVV10", "program": "dft", "energy_above_hull_meV_per_atom": 15, "magnetic_order": "antiferromagnetic", "kind_of_order_is_decided_in_this_method": false}, "notes_on_the_results": {"notes": ["In 10²¹ V/m², Vzz comes out as +17.5 (asymmetry 0.00) at Pa. That isn't given as a value, since the f shell may be partly filled, and this calculation can't be relied on for which of its orbitals are filled.", "By Löwdin's projections, Br's p orbital along the axis of Vzz holds 1.73 electrons, and the two across it 1.83 each on average. These counts move charge from anions to cations, so they compare only between sites with like neighbours, and to about 0.03 electron. In our tests an imbalance of under 0.2 electron followed the gradient poorly.", "Where the asymmetry is near 1, Vzz's sign and axis say little.", "The remaining notes are on the crystal's structure and ground state.", "The ground state's moments on protactinium are the spins alone, without the orbital moments that spin–orbit coupling brings. The real moments on protactinium, and their order, may be quite different, or they may vanish.", "The magnetic order is undecided, since the lowest states are too close to rank with confidence. The spins lie 7.8 Å or more apart and hardly couple, so they would be paramagnetic at all but the lowest temperatures.", "The gap depends on the order: in r²SCAN+rVV10 and on the same k-points, another state, with a net moment of 1.0 μB per formula unit, has a gap that is 0.08 eV narrower."]}, "run_times": {"this_property": ["r²SCAN+rVV10 single point with electric field gradients (18 atoms, 64 k-points, spin-polarised): 26 s on 16 vCPUs (Intel Xeon).", "r²SCAN+rVV10 single point (18 atoms, 64 k-points, spin-polarised): 37 s on 16 vCPUs (Intel Xeon).", "Together these used 17 vCPU-minutes."]}}